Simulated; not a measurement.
{"property": "capture of carriers at a defect's level", "host": "β-Ga₂O₃", "formula": "Ga2O3", "space_group": "C2/m", "defect": "Cl on a site of O next to Ge on a site of Ga", "symbol": "Cl_O–Ge_Ga", "level": "(+2/+1)", "lies_on": "site 1 of Ga's 2 kinds (4 O at a mean 1.84 Å in the crystal) and site 1 of O's 3 kinds (3 Ga at a mean 1.91 Å in the crystal)", "method": "Every value is calculated by DFT, and not measured, in our plane-wave PAW DFT code. Each is under its method's name: the screened hybrid HSE06; DD-r²SCAN, which is r²SCAN with a share of 1/ε∞ = 0.265 of unscreened exact exchange; the middle-range hybrid HISS; or plain r²SCAN, whose gap is too narrow. The cell has 170 sites, on r²SCAN's lattice, with one mean-value k-point and smooth cutoffs centred on 510 eV (HSE06 and HISS) and 540 eV (DD-r²SCAN and r²SCAN). Each charge's start came from a search of many sites, shapes and spins in r²SCAN and HSE06, on an earlier build. HSE06 relaxed those starts. To find two states that a downhill path joins, one charge's structure is then given the other charge and relaxed. Each method relaxed both states at those spins, and followed each along the line through the minima, with closed shells kept unpolarised. Lower electronic states were searched for at both minima's structures, and not at the other points. The points take a looser SCF tolerance than the default, which moved a test's energy by under 0.2 meV. Where the carrier leaves its orbital on the defect, the difference of the two curves is extended as a straight line. Levels have Kumagai and Oba's correction (Phys. Rev. B 89, 195205), and count from that method's own band edges. The ions beyond the cell are added, as a second vibration that a point charge displaces, to the relaxation energies, Huang–Rhys factors, light, barriers and cross-sections. Cross-sections follow Alkauskas, Yan and Van de Walle (Phys. Rev. B 90, 075202), on each method's anharmonic curves. All take HSE06's electron–phonon coupling with the bands within 26 meV of the edge, uncorrected for the cell's charge, and a point charge's Sommerfeld factor at HSE06's harmonic mean mass. That analysis is by our own code. There is no spin–orbit coupling, dispersion term, vibrational entropy or narrowing of the gap by vibrations.", "lab_check": {"result": "This kind missed most of the marks that were set before it was compared with measurements. Only its levels passed. The figures are HSE06's, mostly for Si, Ge and GaN, and no gate oxide or silicon nitride was checked.", "levels": "Passed in HSE06 and DD-r²SCAN, and missed in the other two. 55 of 57 were found, and missed by 0.13 eV on average (10% of the gap), and by up to 0.67. DD-r²SCAN's missed by 0.13, HISS's by 0.18 and r²SCAN's by 0.28. Differences within a host missed by 0.14 eV, which is 90% of their mean size, though those over 0.2 eV had the right sign in 93% of pairs. The only three in oxides (Ga₂O₃ and ZnO) were all about 0.4 eV too shallow (34 to 71% of their depth). HSE06's gaps of GaN and AlN are 8% too narrow, and the other hybrids' 5 to 16% too wide. Oxides' gaps may be further off.", "relaxation_energies": "Missed. 20 were too large by 0.17 eV on average (53% of the measured mean), as an offset and not a factor, and the other hybrids' were larger still. In GaN about 0.07 eV of that comes from how the measured ones are defined. Changes within a host were good to 28%, and those over 0.1 eV had the right sign in 96% of pairs. Ten phonon energies were 37% too low, largely as they leave out the ions beyond the cell.", "light": "Missed. All 16 energies were too low, by 0.45 eV on average (17%; DD-r²SCAN's missed by 12% and HISS's by 11%) and by up to 1.3 in ZnO, though changes over 0.2 eV within a host all had the right sign. Ten widths in GaN were within 11% on average, but their order was unreliable.", "cross_sections": "Missed badly. 30 of 44 got a value. The 16 that release under three times their relaxation energy were off by a median factor of 10, and by up to 10⁵. The other 14 were off by a median factor of about 6,000, and by up to 10¹⁰ or more, nearly all too low, as were all 7 at attractive centres.", "barriers": "Missed. The cross-sections' own had a value for only 11, which missed by 0.02 eV on average, or as much as their size. Of the 16 classical barriers on the curves, 8 were under 0.1 eV, and the rest were 0.12 to 2.3 eV. So a high barrier or a small cross-section here doesn't show that the real capture is slow."}, "known_error": "A random sample, of 69 levels of 25 defects, was repeated in HSE06 in a cell about twice as large, at one k-point. In gaps over 2 eV the levels moved by 0.3% of the gap on average, the relaxation energies by 1.5% of their mean and the barriers by 5% of theirs. In narrower gaps those were 1.3%, 7% and 27%, the last mostly in a few cases. Cross-sections typically moved under twofold, but at worst by over 10⁵ (in Ge). By the later, fuller set of those repeats, about one in nine distances between the minima, and one in seven Huang–Rhys factors, moved by 10% or more. Searching 26 crossings in all coordinates changed their barriers by about 20% of their mean, and lowered 5 by over 0.1 eV. In a small cell, VASP's HSE06 repeated 172 sums of the two relaxation energies to 0.3% of their mean in the wider gaps, and to 0.5% in the narrower. In one more it ended in another electronic state, and was 55% higher. A barrier that rests on an extended curve is rough. Searching 61 defects again, with three times the random moves, found a lower state at 7 of their 183 stable charges (4%).", "definitions": "Q is the mass-weighted distance along the straight line from the higher charge's minimum (x = 0) to the lower's (x = 1). A charge's relaxation energy is its energy at the other's structure above its own minimum. Its phonon energy is from the cell's curvature along Q about that minimum, and its Huang–Rhys factor counts the phonons in its relaxation. A barrier on the curves is the least classical energy at which the two states meet, with the carrier at its band's edge. Tunnelling or a crossing off the line can make a real activation energy far lower, and a repulsive centre's field adds to it. Marcus's is (released − λ)²/4λ, for the mean relaxation energy λ, where the two are within twofold. A capture is inverted if it releases more than the final charge's relaxation energy. Light's energies are vertical ones, between the level and that band's edge. They're given where they lie in the gap and both charges keep the carrier on the defect, and don't show that it glows. A width is at half height, for a Gaussian. It takes one vibration along the line for all those in the cell, and so is narrower than they would give wherever soft and stiff ones both take part. A cross-section is for direct capture by many phonons alone, into one final structure, and is the coefficient over √(3kT/m), with the density-of-states mass. It leaves out capture through excited or hydrogen-like states, other vibrations, Auger capture and light, so a real one can be far larger. The carrier is taken to be in its band, though many oxides trap holes by themselves. A host's atom between the sites, with an empty site beside it, has sometimes just swung aside by about 1 Å, with its bonds whole. A small v is a vacancy.", "notes_with_values_in_HSE06_unless_they_name_another_method": ["In this host HSE06 traps a hole with no defect, about 0.24 eV from its band's edge. So a defect binds one only by as much as its level is deeper than that.", "Some of these results are doubtful; see the notes after them."], "band_gap_eV": {"HSE06": 4.21, "DD-r²SCAN": 5.54, "HISS": 5.39, "r²SCAN": 3.02}, "level_above_valence_band_eV": {"HSE06": 3.81, "DD-r²SCAN": 4.58, "HISS": 4.65, "r²SCAN": 2.82}, "distance_between_the_minima_u½Å": {"HSE06": 4.33, "DD-r²SCAN": 4.33, "HISS": 4.45, "r²SCAN": 4.16}, "longest_move_of_an_atom_Å": {"HSE06": 0.45, "DD-r²SCAN": 0.45, "HISS": 0.46, "r²SCAN": 0.43}, "part_of_each_relaxation_energy_from_ions_beyond_the_cell_eV": 0.3, "states": [{"charge": 2, "net_spin_μB": 0, "structure_in_HSE06": "One Ge lies 0.45 Å from a 4-fold site of Ga, with 3 O at 1.72 to 1.73 Å and 1 Cl at 2.18 Å. One Cl lies 0.39 Å from a 3-fold site of O, with 1 Ge at 2.18 Å, 2 Ga at 2.44 to 2.45 Å and 9 O at 2.82 to 3.08 Å. Those two atoms are 2.18 Å apart. Only an atom's twelve nearest neighbours are counted, and others may be as near as the last.", "relaxation_energy_eV": {"HSE06": 1.68, "DD-r²SCAN": 1.86, "HISS": 1.96, "r²SCAN": 1.52}, "phonon_energy_meV": {"HSE06": 27, "DD-r²SCAN": 29, "HISS": 29, "r²SCAN": 27}, "Huang_Rhys_factor": {"HSE06": 54.0, "DD-r²SCAN": 58.0, "HISS": 60.0, "r²SCAN": 50.0}}, {"charge": 1, "net_spin_μB": 1, "structure_in_HSE06": "One Ge lies 0.91 Å from a 4-fold site of Ga, with 3 O at 1.81 Å and 1 Cl at 2.54 Å. One Cl lies 0.36 Å from a 3-fold site of O, with 2 Ga at 2.38 Å, 1 Ge at 2.54 Å and 8 O at 2.89 to 2.95 Å. Those two atoms are 2.54 Å apart.", "relaxation_is_a_rough_one_from_an_extended_curve_in": "HSE06, DD-r²SCAN, HISS and r²SCAN", "relaxation_energy_eV": {"HSE06": 1.73, "DD-r²SCAN": 1.84, "HISS": 1.98, "r²SCAN": 1.46}, "phonon_energy_meV": {"HSE06": 29, "DD-r²SCAN": 31, "HISS": 32, "r²SCAN": 27}, "Huang_Rhys_factor": {"HSE06": 53.0, "DD-r²SCAN": 53.0, "HISS": 57.0, "r²SCAN": 46.0}}], "electron_capture": {"reaction": "Cl_O–Ge_Ga(+2) + e⁻ → Cl_O–Ge_Ga(+1)", "centre": "attractive", "energy_released_eV": {"HSE06": 0.4, "DD-r²SCAN": 0.96, "HISS": 0.74, "r²SCAN": 0.2}, "barrier_rests_on_an_extended_curve_in": "HSE06, DD-r²SCAN, HISS and r²SCAN", "Marcus's_barrier_eV": {"HSE06": 0.25, "DD-r²SCAN": 0.11, "HISS": 0.19, "r²SCAN": 0.28}, "absorbed_light_that_frees_the_carrier_eV": {"HSE06": 2.08, "DD-r²SCAN": 2.82, "HISS": 2.7, "r²SCAN": 1.72}, "doubts_on_the_cross_section": "An attractive centre often captures much faster through its hydrogen-like states.", "direct_multiphonon_cross_section_at_300_K_cm²": {"HSE06": 2.9e-16, "DD-r²SCAN": 1.2e-13, "HISS": 2.4e-15, "r²SCAN": 1.2e-16}, "its_range_among_the_hybrids_in_decades": 2.6, "in_HSE06": {"coupling_eV_per_u½Å": 0.2, "coupling_taken_at": "Cl_O–Ge_Ga(+1)", "Sommerfeld_factor_at_300_K": 15.0, "coefficient_at_300_K_cm³_per_s": 6.6e-09, "cross_section_cm²": {"150 K": 7.1e-19, "450 K": 3.2e-15}, "its_activation_energy_near_300_K_eV": 0.18}}, "hole_capture": {"reaction": "Cl_O–Ge_Ga(+1) + h⁺ → Cl_O–Ge_Ga(+2)", "centre": "repulsive", "energy_released_eV": {"HSE06": 3.81, "DD-r²SCAN": 4.58, "HISS": 4.65, "r²SCAN": 2.82}, "Marcus's_barrier_eV": {"HSE06": 0.65, "DD-r²SCAN": 1.01, "HISS": 0.91, "r²SCAN": 0.3}, "emitted_light_eV": {"HSE06": 2.13, "DD-r²SCAN": 2.72, "HISS": 2.69, "r²SCAN": 1.3}, "its_width_at_0_K_eV": {"HSE06": 0.53, "DD-r²SCAN": 0.56, "HISS": 0.56, "r²SCAN": 0.51}, "doubts_on_the_cross_section": "A point charge overstates the repulsion of so heavy or weakly screened a carrier.", "direct_multiphonon_cross_section_at_300_K_cm²": {"HSE06": "under 1e-24", "DD-r²SCAN": "under 1e-24", "HISS": "under 1e-24", "r²SCAN": "under 1e-24"}, "in_HSE06": {"coupling_eV_per_u½Å": 0.0051, "coupling_taken_at": "Cl_O–Ge_Ga(+1)", "Sommerfeld_factor_at_300_K": 1.4e-05}}, "agreement_between_methods": {"the_level_lies": {"in the gap's upper half": "HSE06, DD-r²SCAN, HISS and r²SCAN"}, "the_lower_barrier_on_the_curves_is": {"the electron's": "HSE06, DD-r²SCAN, HISS and r²SCAN"}, "the_electron's_capture_is": {"not inverted": "HSE06, DD-r²SCAN, HISS and r²SCAN"}, "the_hole's_capture_is": {"inverted": "HSE06, DD-r²SCAN, HISS and r²SCAN"}, "range_of_λ_among_the_hybrids_as_percent_of_its_mean": 15}, "atoms_in_HSE06": {"orbital_that_takes_the_carrier": "By Löwdin's projections at x = 0.75 and one k-point, which can make like atoms differ, it has 37% on Ge1 (mostly s), 9% on O1 (mostly p), 9% on O2 (mostly p) and 7% on O3 (mostly p), and 5% on the half of the atoms that is furthest from the defect.", "bonds_and_near_distances_that_change_most_Å_from_+2_to_+1": ["Ge1–Cl1 2.184 → 2.537", "Ga3–O3 2.174 → 2.043", "O2–Ge1 1.724 → 1.811", "Ge1–O1 1.724 → 1.810", "O3–Ge1 1.726 → 1.809", "Ga2–Cl1 2.446 → 2.383"], "columns": "atom | place at x = 0, in Å from the defect's middle | move to x = 1, in Å | moments at x = 0 and 1, in μB | Bader charges likewise", "nearest_atoms": ["Ge1 | -0.47 0.00 -0.99 | -0.20 0.00 -0.40 | 0.00 0.36 | 2.43 1.93", "Cl1 | 0.47 0.00 0.99 | -0.10 0.00 -0.06 | 0.00 0.00 | -0.60 -0.65", "O1 | -1.30 -1.50 -0.88 | -0.06 -0.06 0.09 | 0.00 0.10 | -1.30 -1.30", "O3 | 0.97 0.00 -1.94 | 0.09 0.00 0.02 | 0.00 0.09 | -1.32 -1.32", "Ga1 | -0.28 1.69 2.58 | 0.03 -0.04 -0.06 | 0.00 0.00 | 2.02 2.01", "Ga2 | -0.28 -1.69 2.59 | 0.03 0.04 -0.06 | 0.00 0.00 | 2.02 2.02", "O4 | -0.73 1.50 -3.57 | 0.03 0.03 -0.04 | 0.00 0.05 | -1.34 -1.34", "O5 | -0.73 -1.50 -3.58 | 0.03 -0.03 -0.03 | 0.00 0.05 | -1.34 -1.34", "Ga3 | 3.01 0.00 -1.19 | -0.05 0.00 0.03 | 0.00 0.01 | 2.05 2.05"]}, "curves_in_HSE06": {"columns": "x | Q in u½Å | the cell's energy in eV above its own minimum, of Cl_O–Ge_Ga(+2) | of Cl_O–Ge_Ga(+1). Brackets mark a point that the curve leaves out, as one charge's electrons are changing their state there or before it, and a dash one that wasn't obtained.", "points": ["-1.02 | -4.43 | 2.646 | (3.117)", "-0.80 | -3.44 | 1.442 | (1.919)", "-0.56 | -2.42 | 0.639 | (1.117)", "-0.31 | -1.32 | 0.172 | (0.645)", "0.00 | 0.00 | 0.000 | (0.441)", "0.25 | 1.08 | 0.097 | (0.435)", "0.50 | 2.16 | 0.368 | (0.335)", "0.75 | 3.24 | 0.798 | 0.109", "1.00 | 4.33 | 1.384 | 0.000", "1.30 | 5.61 | 2.292 | 0.183", "1.53 | 6.63 | 3.199 | 0.609", "1.80 | 7.78 | 4.440 | 1.406", "2.07 | 8.97 | 6.015 | 2.613"]}, "host_crystal": {"primitive_cell_Å": ["0.0000 3.0398 0.0000", "-1.3888 0.0000 5.6410", "6.1283 -1.5199 0.0022"], "supercell_matrix": [[-2, -2, -1], [-4, 1, 0], [1, -1, -2]], "nearest_image_Å": 12.6, "means_over_directions_in_r²SCAN": {"optical_permittivity": 3.78, "static_permittivity": 11.0, "mean_longitudinal_optical_phonon_meV": 80}, "masses_of_one_band_and_valley_in_HSE06": {"electron": {"density_of_states": 0.27, "harmonic_mean": 0.27}, "hole": {"density_of_states": 3.7, "harmonic_mean": 3.6}}}, "notes_on_the_results": {"notes_with_values_in_HSE06_unless_they_name_another_method": ["This Cl_O–Ge_Ga(+2) lies 0.21 eV above the lowest that was found at that charge, which lies on site 1 of O's 3 kinds (3 Ga at a mean 1.91 Å in the crystal) and site 2 of Ga's 2 kinds (6 O at a mean 2.00 Å in the crystal). The level between the two charges' lowest states, which needs a change of site, is at 4.02 eV from the valence band's edge.", "Cl_O–Ge_Ga(+1) is never the lowest charge (a negative U), by at least 0.18 eV: +2 and 0 are equal at 3.84 eV from the valence band's edge, though their lowest states and its own aren't all on one kind of site.", "In the search for starts this pair at +2 and +1 lay above its separated parts at every Fermi level, so there it isn't bound, and would last only while they can't move."]}, "run_times": ["HSE06 relaxation and search for lower electronic states in our DFT code, 4 runs (170 atoms): 24 to 31 s each on one H100.", "HSE06 in our DFT code: both charges' relaxations, the points of both curves, and the searches for lower electronic states (170 atoms): 233 s on one H100.", "HSE06 relaxation of the perfect supercell, and band edges in the primitive cell, in our DFT code (170 atoms): 19 s on one H200.", "HSE06 electron–phonon couplings with the band edges in our DFT code (170 atoms): 120 s on one H100.", "DD-r²SCAN in our DFT code: both charges' relaxations, the points of both curves, and the searches for lower electronic states (170 atoms): 240 s on one H100.", "DD-r²SCAN relaxation of the perfect supercell, and band edges in the primitive cell, in our DFT code (170 atoms): 17 s on one H200.", "HISS in our DFT code: both charges' relaxations, the points of both curves, and the searches for lower electronic states (170 atoms): 239 s on one H100.", "HISS relaxation of the perfect supercell, and band edges in the primitive cell, in our DFT code (170 atoms): 51 s on one H200.", "r²SCAN in our DFT code: both charges' relaxations, the points of both curves, and the searches for lower electronic states (170 atoms): 976 s on 32 vCPUs (Intel Xeon 6975P-C).", "r²SCAN relaxation of the perfect supercell, and band edges in the primitive cell, in our DFT code (170 atoms): 20 s on 32 vCPUs (AMD EPYC)."]}